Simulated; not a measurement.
{"formula": "Sc2Al", "space_group": "P6_3/mmc", "property": "relaxed structure and ground state", "method": {"name": "RPBE", "program": "dft", "in_general": "The crystal is relaxed with density functional theory in a plane-wave PAW code, using RPBE, a GGA functional, with spin. DFT starts from a learned potential's guess (PET-MAD or PET-OMat) where that lies near the starting structure, and from the starting structure too where the guess goes far. A few collinear magnetic orders are tried wherever a moment survives, and the relaxation keeps the starting symmetry unless such an order lowers it. All this is at 0 K, for perfectly ordered crystals, without zero-point energy, spin–orbit coupling, a Hubbard U or long-range dispersion forces."}, "values": {"volume_Å3_per_atom": 21.98, "density_g_per_cm3": 2.94, "formation_energy_eV_per_atom": -0.342, "band_gap_eV": 0.0, "magnetic_order": "none"}, "structure": {"cell": {"a": 4.944, "c": 6.23}, "sites": [["Sc", "2a", 0, 0, 0], ["Sc", "2c", "1/3", "2/3", 0.25], ["Al", "2d", "1/3", "2/3", 0.75]], "relaxed_in": "RPBE", "starting_structure": "a calculated one from the Materials Project", "before_relaxation": {"space_group": "P6_3/mmc", "cell": {"a": 4.893, "c": 6.161}, "sites": [["Sc", "2a", 0, 0, 0], ["Sc", "2c", "1/3", "2/3", 0.25], ["Al", "2d", "1/3", "2/3", 0.75]]}}, "notes_on_the_results": {"notes": ["Relaxed Sc₂Al: space group P6_3/mmc, 6 atoms in the primitive cell, 21.98 Å³ per atom, 2.94 g/cm³", "Neighbours: Sc1 has 8 Sc (2 at 3.11 and 6 at 3.25 Å) and 6 Al at 3.25 Å. Sc2 has 5 Al (3 at 2.85 and 2 at 3.11 Å) and 6 Sc at 3.25 Å. Al has 11 Sc (3 at 2.85, 2 at 3.11 and 6 at 3.25 Å).", "Formation energy: −0.342 eV per atom, from hcp Sc (space group P6_3/mmc, ferromagnetic in RPBE, unlike the real metal) and fcc Al (space group Fm-3m).", "Magnetism: no moments. No lower state came from starting with parallel or opposed spins. The first, coarse run had moments, which died in the relaxation.", "Band gap (RPBE): none, so it is a metal. The density of states at the Fermi level, averaged over about 0.1 eV, is 1.36 per eV per atom."]}, "run_times": {"this_calculation": ["RPBE single point, 17 runs: from 4 s (6 atoms, 294 k-points, light settings) to 39 s (12 atoms, 144 k-points, spin-polarised, light settings) on 4 vCPUs (AMD EPYC), summing to 3.2 min.", "RPBE relaxation, 2 runs (6 atoms, 384 k-points, spin-polarised, 5 steps): 15 to 18 s each on 4 vCPUs (AMD EPYC).", "RPBE single point with band energies (6 atoms, 448 k-points, bands at 150 k-points): 12 s on 4 vCPUs (AMD EPYC).", "Together these used 16 vCPU-minutes."]}}